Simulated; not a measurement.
{"formula": "BiVO4", "space_group": "I4_1/a", "property": "point defect", "of": {"defect": "interstitial O"}, "method": {"name": "HSE06 supercell at one k-point, with the atoms held where r²SCAN left them after a search in PBEsol, and corrected for its size", "program": "VASP 6.6.1, with our DFT code for the band gap and the permittivities, and pydefect 0.10.1 for the correction", "known_error": "This sort of defect wasn't checked systematically, but donors' levels deeper than 0.1 eV were 0.3 eV from measured ones on average, and anion vacancies' 0.5 eV."}, "notes": ["Charges from +2 to −2 were calculated, in a supercell of 60 atoms whose images lie 10.0 Å apart. There, at one mean-value k-point, away from Γ, VASP relaxed 17 defect structures with PBEsol, and then, with r²SCAN, the best at each charge that the defect held. A relaxation stops, often at its first step in the second functional, once it is predicted to gain under 4 meV more in the first or 8 meV in the second, and that gain is counted. One that runs out of steps may have up to 50 meV left. The size correction (after Kumagai and Oba) uses a static permittivity of 67 to 90 by axis.", "Each charge's spin was chosen in PBEsol, at a k-point that splits degenerate levels, so a higher one may be the true one. Only its likeliest places were calculated, so a lower one may have been missed. Only the nearest neighbours are listed, so longer bonds may be left out.", "The remaining notes are on the crystal's structure and ground state.", "With spin–orbit coupling a gap in r²SCAN is usually too narrow, so it needn't be nearer the real one than the gap without."], "caution": "Some of these results are doubtful; see the notes after them.", "values": {"host_band_gap_eV": 3.29, "stable_charges": [2, 1, 0, -2], "transition_levels": [{"charges": "+2/+1", "above_valence_band_eV": 0.81, "below_conduction_band_eV": 2.48}, {"charges": "+1/0", "above_valence_band_eV": 0.98, "below_conduction_band_eV": 2.31}, {"charges": "0/-2", "above_valence_band_eV": 1.76, "below_conduction_band_eV": 1.53}]}, "structure": {"origin_choice": 2, "cell": {"a": 5.121, "c": 11.621}, "sites": [["Bi", "4a", 0, 0.25, 0.125], ["V", "4b", 0, 0.25, 0.625], ["O", "16f", 0.1391, 0.0011, 0.7037]], "relaxed_in": "r²SCAN", "starting_structure": "a calculated one from the Materials Project"}, "ground_state": {"method": "r²SCAN", "program": "our DFT code", "energy_above_hull_meV_per_atom": 0, "magnetic_order": "none"}, "notes_on_the_results": {"notes": ["VASP then ran HSE06 on six of the defect's structures and on the perfect cell, with the atoms held. Those are the states that were stable in r²SCAN or might become so, and the hybrid hasn't tested any other charge. The valence-band top is the perfect cell's highest level, moved by r²SCAN's step from its k-point to the true top, and the gap of 3.3 eV is HSE06's by our DFT code. These values leave out spin–orbit coupling, which narrows the ground state's gap by 0.14 eV.", "As the Fermi level rises through the gap, the defect's charge goes from +2 to +1, then 0, then −2. (+2/+1) lies 0.81 eV above the valence-band top and 2.48 eV below the conduction-band bottom. (+1/0) lies 0.98 eV above the valence-band top and 2.31 eV below the conduction-band bottom. (0/−2) lies 1.76 eV above the valence-band top and 1.53 eV below the conduction-band bottom. It takes more than one electron at once (negative U), and there the charge −1 lies 0.56 eV higher.", "Counting from the valence-band top, the study from r²SCAN's energies, in the same gap, has (+2/0) at 0.79 eV; (0/−2) at 1.58 eV.", "At a charge of −2, it has 2 V at 2.00 to 2.04 Å, 1 Bi at 2.31 Å and 3 O at 2.36 to 2.41 Å. At a charge of 0, it has 1 O at 1.49 Å. At a charge of +1, with one unpaired electron and 83% of the atoms' spin on two O, it has 1 O at 1.32 Å, and one V atom has moved 0.8 Å away from it. At a charge of +2, with two unpaired electrons and 82% of the atoms' spin on two O, it has 1 O at 1.25 Å, and one V atom has moved 1.0 Å away from it.", "At a charge of +2, HSE06 leaves a force of 2.5 eV/Å, net of any in the perfect cell, on an atom, so that state might gain up to some tenths of an eV by relaxing.", "The charge +1 is stable by only 0.08 eV, which is within this method's error, so it may not be stable at all. In such a compound of Bi and V, HSE06's gap may be too wide as well as too narrow, and the levels' depths err with it.", "The remaining notes are on the crystal's structure and ground state.", "The crystal's relaxation began in space group C2/c with 12 atoms in the primitive cell, and ended within 0.03 Å of the higher symmetry of space group I4_1/a.", "Without spin–orbit coupling, a wide gap in r²SCAN of an oxide of Bi is typically within about 10% of the measured edge of absorption."]}, "run_times": {"this_property": ["Our DFT code, r²SCAN single point, 2 runs (12 atoms): 6 s (75 k-points) and 16 s (256 k-points) on 4 vCPUs (AMD EPYC).", "Our DFT code, r²SCAN single point with band energies (12 atoms, 75 k-points, bands at 125 k-points): 9 s on 16 vCPUs (AMD EPYC).", "Our DFT code, r²SCAN single point with band energies (12 atoms, 128 k-points, bands at 4 k-points): 12 s on 4 vCPUs (AMD EPYC).", "Our DFT code, HSE06 single point with band energies (12 atoms, 75 k-points, bands at 7 k-points): 92 s on 16 vCPUs (AMD EPYC).", "Our DFT code, r²SCAN DFPT Γ-point phonons, permittivity and Born charges with their ground state (12 atoms, 96 k-points, further k-points of its own for the field's response): 28 s on 16 vCPUs (AMD EPYC).", "Our DFT code, r²SCAN DFPT Γ-point phonons with their ground state (12 atoms, 384 k-points): 54 s on 16 vCPUs (AMD EPYC).", "pydefect, finite-size charge corrections, 30 runs: 2 to 5 s each on 4 vCPUs, summing to 83 s.", "Its runs, timed or not, include those on the perfect crystal, and the semilocal search for the defect's structures."]}}